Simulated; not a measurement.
{"fragment": "AlCl3", "formula": "AlCl3", "covered_by": "I*, 9 in the cell, or 6.6 a nm²", "face": "γ-TiAl(110)", "about": "Part of a network of reactions for the thermal atomic layer deposition of TiAl on itself. The slab was cut from the crystal at rev-vdW-DF2's lattice (a = 2.808, c = 4.064 Å), and is 8.4 Å thick, with its lowest 57% of atoms held and Al outermost. Its indices are those of the usual four-atom cell, whose a is √2 times that one. In rev-vdW-DF2 it had the lowest surface energy, by only 1 to 3%, of 8 endings of 5 low-index faces that aren't polar, each in its smallest cell, at chemical potentials midway between those of the film's equilibria with its two neighbouring solids. In rev-vdW-DF2's tests of this slab with Cl, CO and an adatom, a finer k-mesh than the energies' moved an energy of adsorption by up to 0.02 eV (1.3%), a wider cell (where the site was the same) by 0.02 eV (1.4%), and more held layers by 0.09 eV (6.0%), where the percentages are of those energies' mean size. The film is taken to be this form of the crystal, though it may grow in another, or be amorphous. The clean slab has no moment in rev-vdW-DF2, but r²SCAN+rVV10 has a magnetic state that is 5 meV an atom lower, which isn't used.", "method": "Plane-wave PAW DFT in our DFT code. rev-vdW-DF2 made the structures and vibrations, from starts that learned potentials proposed, and r²SCAN+rVV10, optB88-vdW and RPBE are single points on those structures. optB88-vdW is close kin to rev-vdW-DF2, so their agreement shows little. RPBE has no dispersion, so it binds large fragments too weakly, to the slab and to each other. A star marks what is adsorbed. Energies are electronic, with no zero-point energy unless they say so. PET-MAD ran with D3 dispersion. The slab is Al48Ti36, with its lowest 48 atoms held, in a cell of 1.37 nm² by 27.5 Å, with a dipole correction. Its k-mesh is 2×2 shifted for structures and 3×3 for energies, which are extrapolated from a Gaussian smearing of 0.2 eV. Each energy had a search for lower electronic states. rev-vdW-DF2's also tested for a magnet, and the other methods have spin only where it found one. In a bond or a structure the slab's atoms are marked (s) and the layer's (l), and z is from the slab's highest atom under the layer alone. Atoms count as bonded within 1.22 times the sum of their covalent radii plus 0.1 Å, and hollows of different stacking aren't told apart. Wavenumbers are with the slab held still, so by the reduced mass the stretch of a bond to one of its atoms is too low, by up to about half where that atom is much the lighter. The layer is held still too, so the stretch of a heavy atom's bond to one of its light atoms can be several times too low. The layer's copies are spectators, and whatever the equation names is added to them. Every structure has that same count, which stay whole on the slab but are arranged anew, and its energy is taken against the layer alone, as its own search arranged it, which needn't be the lowest way. What is added can squeeze the spectators into the rest of a small cell, which can cost more than on a wide face at this coverage. Only a metal atom that is added, bare or in a complex, may bond to spectators, and not if one of its ligands is their like. Any other bond to one counts as another species, and so as another step. Whether such a layer would form, or last at a process's temperature, isn't tested here.", "the_layer_alone_in_rev-vdW-DF2": {"copies_by_their_bonds": {"I to 2 Al": 5, "I to 1 Al": 2, "I to 2 Al and 2 Ti": 1, "I to 1 Al and 2 Ti": 1}, "it_rebuilds_the_face": "It moves atoms of the slab by up to about 1.4 Å."}, "known_errors": ["Against 9 binding energies of H, O and small molecules on Ru, Rh and Ir, derived from measurements, the mean absolute error was 0.33 eV (29% of the mean size) in rev-vdW-DF2, 0.49 (43%) in r²SCAN+rVV10, 0.33 (29%) in optB88-vdW and 0.29 (25%) in RPBE. In rev-vdW-DF2, all of them were too strong. RPBE's error is mostly that of NH₃ and two alkanes, which it binds too weakly or not at all. In rev-vdW-DF2, 7 differences between them of over 0.2 eV (0.61 on average) were 25% off, and 100% had the right sign. So rev-vdW-DF2 missed our pass mark (0.2 eV and 25%, with differences under 50% off and 85% right in sign). Trends between faces are barely tested. No measured case had a halogen, a precursor or a large ligand, or was on Mo or a compound.", "In all 26 whole reactions that were checked against tabulated enthalpies (of metal halides, carbonyls and RuO₄), all four methods put the way from the gaseous precursor to the film too far uphill, by a mean 1.6 to 1.9 eV a molecule (47% to 57% of the mean size). Their spread doesn't show this error, and how it's shared among the steps is unknown.", "That check is of clean faces. Among spectators only two values were checked, water's binding among O on Ru and CO's barrier to burning among O on Rh (with 0.44 of a layer, against the measured 0.5), and the mean absolute error was 0.18 eV (20% of the mean size) in rev-vdW-DF2, 0.33 (37%) in r²SCAN+rVV10, 0.18 (21%) in optB88-vdW and 0.27 (30%) in RPBE. These are too few for a pass.", "A lower arrangement may exist. A fragment that is no step's reactant has seldom had such a start.", "Of 161 random states and tops on covered faces, a search twice as long from another seed found one lower by over 0.1 eV for 29 (18%), by 1.12 eV at most, and only a higher one for 25. It found one for 1 of the 2 that had none.", "In 14 random cases with no spin in the narrower cells, VASP's r²SCAN+rVV10 gave the saddles' heights over their two ends within 0.008 eV of this program's on average (1.0% of their mean size), and 0.04 eV at worst."], "search": "The learned potential PET-MAD relaxed 112 starts, and then 96 changes to the lowest. The starts brought the free molecule down onto the layer or into a hole in it, or took its poses from the clean face, so a lower form may lie behind a barrier. Some were set aside, as one of the slab's atoms left its site (21 starts); a spectator rose out of contact with the slab (3 starts); two spectators came within bonding distance (1 start). Another learned potential relaxed the lowest again. DFT relaxed 5 of the proposed structures.", "reaction": "AlCl3(g) → AlCl3*", "its_energy_eV": {"covered": {"rev-vdW-DF2": -0.8, "r²SCAN+rVV10": -0.86, "optB88-vdW": -0.91, "RPBE": -0.09, "range": "0.82 eV, 123% of their mean size (0.11 eV without RPBE)", "signs": "agree"}, "clean": {"rev-vdW-DF2": -2.0, "r²SCAN+rVV10": -2.12, "optB88-vdW": -2.0, "RPBE": -1.22}}, "rise_from_the_clean_face_eV": {"rev-vdW-DF2": 1.2, "r²SCAN+rVV10": 1.26, "optB88-vdW": 1.09, "RPBE": 1.13, "range": "0.17 eV, 15% of their mean size (0.17 eV without RPBE)", "signs": "agree"}, "entrance": {"about": "A rough estimate of what it costs to get through the layer. PET-MAD pressed the molecule through the layer onto the slab and lifted it off in several ways, and DFT relaxed only the highest point of the lowest one or two, with the height of its centre held and springs that keep its bonds from stretching far, which can raise it. A point whose layer then moved by over 0.8 Å is passed over, so the easiest way in may be lower. It lay 2.3 Å from the slab. That is no saddle, it includes any rearranging of the layer, and the factor has no entropy. In rev-vdW-DF2 it takes 0.6 eV/Å to hold it there, so it's on a steep slope, and the top lies elsewhere. The layer moved by up to 0.3 Å in that relaxation, so a point further in may lie higher.", "above_the_free_molecule_eV": {"r²SCAN+rVV10": 1.08, "optB88-vdW": 1.46, "RPBE": 3.01, "signs": "agree"}, "°C": [200, 300, 400], "log10_Boltzmann_factor": {"rev-vdW-DF2": [-12.8, -10.5, -9.0], "r²SCAN+rVV10": [-11.5, -9.5, -8.1], "optB88-vdW": [-15.6, -12.8, -10.9], "RPBE": [-32.0, -26.4, -22.5], "range": [20.5, 16.9, 14.4], "range_without_RPBE": [4.1, 3.3, 2.8]}}, "in_rev-vdW-DF2": {"bonded": "it lies clear of the slab; Al to a spectator's I", "bonded_on_the_clean_face": "Al to 4 Al and 1 Ti; Cl to 1 Al (×2)", "bonds_to_the_slab_Å": "none, and the nearest contact is 4.79 Å", "own_bonds_Å": {"Al1–Cl2": 2.12, "Al1–Cl3": 2.1, "Al1–Cl4": 2.13}, "bader_charge_e": -0.08, "bader_charges_e": {"Al1": 2.34, "Cl2": -0.81, "Cl3": -0.8, "Cl4": -0.81}, "work_function_eV": {"the_layer_alone": 4.96, "with_it": 5.74}, "wavenumbers_cm-1": "16 30 43 74 81 85 141 144 213 362 521 554", "to_the_nearest_spectators_Å": ["Al1–I(l) 2.76", "Cl2–I(l) 3.62", "Cl4–I(l) 3.64"], "structure_Å": "Al1 0.00 0.00 4.35; Cl2 -0.60 -2.00 3.94; Cl3 1.17 0.32 6.07; Cl4 -1.51 1.45 3.97; I(l) 1.95 0.49 2.46; I(l) -0.92 -3.29 0.57; I(l) -1.63 0.20 0.56"}, "notes": ["AlCl3* is bound differently on the clean face (Al to 4 Al and 1 Ti; Cl to 1 Al (×2)), so the two faces' values are of unlike states."], "notes_on_the_results": {"doubts": ["AlCl3*, with the layer, moves an atom of the slab by about 1.46 Å, so it doesn't simply lie on the face as that was cut."]}, "run_times": ["a search for a fragment's layers with the learned potential PET-MAD (98 atoms): 3,513 s on 16 vCPUs (AMD EPYC).", "anneals by molecular dynamics, and relaxations with a learned potential, and not DFT (93 atoms): 128 s on one shared H100.", "relaxations with a learned potential, and not DFT, 2 runs (93 to 97 atoms): 2 s each on one shared H100.", "rev-vdW-DF2 relaxation of a slab in our DFT code, 10 runs (93 to 97 atoms): 62 to 315 s each on 16 vCPUs (AMD EPYC, Intel Xeon).", "rev-vdW-DF2 single point on a slab in our DFT code, with a search for lower electronic states, 5 runs (93 to 97 atoms): 28 to 648 s each on 16 vCPUs (AMD EPYC, Intel Xeon).", "a search for a fragment's poses with the learned potential PET-MAD (88 atoms): 583 s on 16 vCPUs (AMD EPYC).", "a search for a fragment's poses among spectators with the learned potential PET-MAD (97 atoms): 1,335 s on 16 vCPUs (AMD EPYC).", "r²SCAN+rVV10 single point on a slab in our DFT code, with a search for lower electronic states, 3 runs (93 to 97 atoms): 187 to 275 s each on 16 vCPUs (AMD EPYC, Intel Xeon).", "optB88-vdW single point on a slab in our DFT code, with a search for lower electronic states, 3 runs (93 to 97 atoms): 52 to 120 s each on 16 vCPUs (AMD EPYC, Intel Xeon).", "RPBE single point on a slab in our DFT code, with a search for lower electronic states, 3 runs (93 to 97 atoms): 47 to 93 s each on 16 vCPUs (AMD EPYC, Intel Xeon).", "rev-vdW-DF2 force constants of an adsorbate by finite differences in our DFT code (97 atoms): 570 s on 16 vCPUs (Intel Xeon).", "rev-vdW-DF2 relaxation with a molecule's height held in our DFT code, with the learned potential PET-MAD choosing the steps, 2 runs (97 atoms): 88 to 95 s each on 16 vCPUs (AMD EPYC)."]}